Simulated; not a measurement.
{"formula": "PrPt", "space_group": "Pnma", "property": "relaxed structure and ground state", "method": {"name": "r²SCAN+D3", "program": "our DFT code", "in_general": "The crystal is relaxed with density functional theory in our DFT code, a plane-wave PAW code, using r²SCAN+D3, with spin. That is r²SCAN, a meta-GGA functional, with the D3(BJ) correction for dispersion forces. DFT starts from a learned potential's guess (PET-MAD or PET-OMat) where that lies near the starting structure, and from the starting structure too where the guess goes far. A few collinear magnetic orders are tried wherever a moment survives, and the relaxation keeps the starting symmetry unless such an order lowers it. All this is at 0 K, for perfectly ordered crystals, without zero-point energy, spin–orbit coupling or a Hubbard U. D3 adds an attraction between pairs of atoms, whose strength goes by their elements and their numbers of neighbours. It is used with Becke–Johnson damping and without its three-body term. D4 has one, but its pair terms differ too, since they depend on charges and have other fitted numbers. In the binding between layers, chains or molecules, that difference outweighed the triples in about half of 38 crystals that we compared. For some elements the pairs' strength can change abruptly with the number of neighbours, which put steps of up to 75 meV per atom in the energies of their measured crystals as we scaled the cells. Such steps turned up with Cr, Mn, Fe, Co, Ni, Ge, Mo, Tc, Ru, Pd, In, Sn, W, Re, Tl and Pb, though seldom with some of them.", "caveats": ["Holding 4f in the core leaves false steps in formation energy. Beyond La's own error against measurement, our sesquioxides in plain r²SCAN are bound too weakly by 0.4 eV for each Pr, 0.25 for Nd and 0.1 for Sm, and too strongly by up to 0.1 for Tb to Er and 0.2 for Tm.", "The steps are smaller in alloys. The energy above competing phases mostly cancels these steps. A frozen 4f shell overstates the lanthanides' contraction. In our r²SCAN tests against measured cells, insulators' volumes were typically 2% too large with Pr or Nd and 1 to 2% too small with Dy to Tm, against 0.5% too large with Y, La or Lu.", "Our PAW files hold the 4f electrons of Pr in the core, as those of a trivalent ion, so its 4f moments and levels are left out unless a method treats that shell by name."]}, "notes": ["Pr is calculated as trivalent, with its 4f electrons held in the core, so their moment and levels are left out. Its PAW file is pslibrary's, regenerated by Quantum ESPRESSO 7.5's atomic code with an added f projector that was set by agreement with VASP.", "Holding 4f in the core leaves false steps in formation energy. Beyond La's own error against measurement, our sesquioxides in plain r²SCAN are bound too weakly by 0.4 eV for each Pr, 0.25 for Nd and 0.1 for Sm, and too strongly by up to 0.1 for Tb to Er and 0.2 for Tm. Gd's and Lu's, with 4f in the valence, are 0.15 and 0.2 too weak on that scale. The steps are smaller in alloys. The energy above competing phases mostly cancels these steps. A frozen 4f shell overstates the lanthanides' contraction. In our r²SCAN tests against measured cells, insulators' volumes were typically 2% too large with Pr or Nd and 1 to 2% too small with Dy to Tm, against 0.5% too large with Y, La or Lu."], "values": {"volume_Å3_per_atom": 24.22, "density_g_per_cm3": 11.52, "formation_energy_eV_per_atom": -1.186, "band_gap_eV": 0.0, "magnetic_order_without_4f_moments": "none"}, "structure": {"cell": {"a": 7.384, "b": 4.583, "c": 5.725}, "sites": [["Pr", "4c", 0.1827, 0.25, 0.1392], ["Pt", "4c", 0.0442, 0.25, 0.6526]], "relaxed_in": "r²SCAN+D3", "starting_structure": "a calculated one from the Materials Project", "before_relaxation": {"space_group": "Pnma", "cell": {"a": 7.418, "b": 4.619, "c": 5.744}, "sites": [["Pr", "4c", 0.1831, 0.25, 0.1381], ["Pt", "4c", 0.0444, 0.25, 0.6525]]}}, "notes_on_the_results": {"notes": ["Relaxed PrPt: space group Pnma, 8 atoms in the primitive cell, 24.22 Å³ per atom, 11.52 g/cm³", "Neighbours: Pr has 7 Pt at 2.97 to 3.15 Å and 8 Pr (4 at 3.80, 2 at 3.88 and 2 at 3.90 Å). Pt has 2 Pt at 2.95 Å and 7 Pr at 2.97 to 3.15 Å.", "Formation energy: −1.186 eV per atom, from double hcp Pr (space group P6_3/mmc) and fcc Pt (space group Fm-3m).", "Magnetism: no moments. No lower state came from starting with parallel spins. Pr's 4f moment is left out, since its 4f electrons are held in the core.", "Band gap (r²SCAN+D3): none, so it is a metal. The density of states at the Fermi level, averaged over about 0.1 eV, is 0.52 per eV per atom."]}, "run_times": {"this_calculation": ["Our DFT code, r²SCAN+D3 single point, 5 runs (8 atoms): from 6 s (168 k-points, light settings) to 17 s (480 k-points) on 4 vCPUs (AMD EPYC), summing to 48 s.", "Our DFT code, r²SCAN+D3 relaxation, 2 runs (8 atoms, 5 steps): 9 s (200 k-points) and 10 s (480 k-points) on 16 vCPUs.", "Our DFT code, r²SCAN+D3 single point with band energies (8 atoms, 240 k-points, bands at 222 k-points): 8 s on 16 vCPUs (AMD EPYC).", "s-dftd3, D3 dispersion energies at several volumes (8 atoms): 1 s on 4 vCPUs (AMD EPYC).", "Together these used 10 vCPU-minutes."]}}